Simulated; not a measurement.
{"formula": "La2ThSe5", "space_group": "Pnma", "property": "electric field gradients and quadrupole couplings", "method": {"name": "r²SCAN+rVV10", "program": "dft", "known_error": "In our tests on 74 crystals, 83 quadrupole couplings of various elements lay typically 10% from the measured ones, and within 25% four times in five, though small ones can be far off."}, "notes": ["The gradients are for atoms at rest. Vzz is the tensor's principal value of largest size. A coupling is the size of eQVzz/h, for the isotope's tabulated quadrupole moment Q (Stone, IAEA, INDC(NDS)-0833, 2021). A site's number counts its element's sites in the structure's order.", "Spin–orbit coupling is left out, which can move the gradients at and beside Th. In our tests it moved some heavy elements' by next to nothing, and Bi's in Bi₂Se₃ by over half.", "We haven't compared a gradient at Th with measurement, so the known error doesn't cover it.", "The remaining notes are on the crystal's structure and ground state.", "The gap in r²SCAN+rVV10 is typically 20 to 30% too narrow, by our tests.", "With spin–orbit coupling a gap in r²SCAN+rVV10 is usually too narrow, so it needn't be nearer the real one than the gap without."], "caution": "The crystal's structure or ground state is in some doubt; see the notes after the results.", "values": {"sites": {"La": {"Vzz_1e21_V_per_m2": 6.77, "asymmetry": 0.54, "Vzz_axis": "at 62° to its shortest bond (to Se)", "isotope": "139La", "quadrupole_coupling_size_MHz": 33.7, "highest_NQR_line_MHz": 7.01}, "Th": {"Vzz_1e21_V_per_m2": 14.6, "asymmetry": 0.38, "isotope": "229Th", "quadrupole_coupling_size_MHz": 1101, "highest_NQR_line_MHz": 322}, "Se1": {"Vzz_1e21_V_per_m2": -5.38, "asymmetry": 0.27}, "Se2": {"Vzz_1e21_V_per_m2": -6.71, "asymmetry": 0.17}, "Se3": {"Vzz_1e21_V_per_m2": 4.99, "asymmetry": 0.52}, "Se4": {"Vzz_1e21_V_per_m2": -5.63, "asymmetry": 0.6}}}, "structure": {"cell": {"a": 12.591, "b": 8.671, "c": 7.945}, "sites": [["La", "8d", 0.1772, 0.0003, 0.0257], ["Th", "4c", 0.009, 0.25, 0.5758], ["Se", "4c", 0.0014, 0.25, 0.9586], ["Se", "4c", 0.1872, 0.25, 0.3319], ["Se", "4c", 0.2832, 0.25, 0.8049], ["Se", "8d", 0.0962, 0.5436, 0.6664]], "relaxed_in": "r²SCAN+rVV10", "starting_structure": "a calculated one from the Materials Project"}, "ground_state": {"method": "r²SCAN+rVV10", "program": "dft", "energy_above_hull_meV_per_atom": 0, "magnetic_order": "none"}, "notes_on_the_results": {"notes": ["The remaining notes are on the crystal's structure and ground state.", "The ground state's band edges weren't searched for again with spin–orbit coupling, so its gap with that may be too wide."]}, "run_times": {"this_property": ["r²SCAN+rVV10 single point with electric field gradients (32 atoms, 48 k-points): 30 s on 16 vCPUs (AMD EPYC)."]}}